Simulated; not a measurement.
{"material": "amorphous Al₅₆Hf₄₄ oxynitride with 30% N", "family": "amorphous high-κ oxides", "design": {"base": "Al", "second": "Hf", "second_percent": 44, "third": null, "third_percent": 0, "fourth": null, "fourth_percent": 0, "nitrogen": 30}, "nominal_atomic_percent": {"Al": 22.44, "Hf": 17.63, "N": 17.98, "O": 41.95}, "method": "The learned potential PET-MAD-S 1.6 cooled 6 melts of about 100 atoms (starting temperature 4100 to 4500 K) at 91 to 99 K/ps, with its pressure corrected to DFT's, to 45% of their starting temperature, and then to 300 K in a few ps. r²SCAN+rVV10 then relaxed each glass's atoms and volume at 0 K. Springs kept the hot anions from pairing. So fast a quench leaves more disorder than a real glass has, and the composition may really crystallise or unmix. VASP then calculated the cells in r²SCAN+rVV10 at one k-point, without spin. A cell counts as relaxed if no force is over 0.15 eV/Å. A learned potential proposes how the ions follow a strain or a field, and directions in which it slides are pinned. That can leave one cell's modulus a fifth too high. The moduli are Voigt's averages, an upper bound. Neighbours are counted within 1.32 times the cation's usual distance to its three nearest anions, and their means are over the cations. The mean bond length averages each kind of bond's median. The formation energy is from the elements' crystals and molecules, whose runs had their own cutoff and k-meshes, with no correction. The electrons' responses are plain r²SCAN's. The spectrum is of independent electrons on a finer mesh, with the empty bands raised by HSE06's shift. Tauc's line is fitted where α is 30,000 to 200,000 per cm, and no gap is given where it ends well below the cells' lowest transitions. The index is at 633 nm, from ε∞ in a finite field, with that spectrum's dispersion.", "check_against_measurements": {"summary": "Against measurements on dense films and bulk glasses of oxides and oxynitrides, this method's mean error, and its root-mean-square error in a change, were: density 1% low and 5% (45 cases); Young's modulus 18% low and 21% (29 cases); index 1% high and 3% (34 cases); dielectric constant κ 3% low and 37% (76 cases); Tauc gap 13% low and 23% (31 cases, and 1 with no value). Over amorphous materials of all sorts, they were 1% high and 2% for 50 bond lengths, and 1% high and 13% for 53 coordination numbers. No formation energy or thermal conductivity was compared.", "properties": {"density": {"bar": "met", "least_change_taken_as_resolved": "12%"}, "Young's modulus": {"bar": "missed, with an error in a change of 21% (23% among films), against a bar of 11% and 64% for predicting no change", "least_change_taken_as_resolved": "26%"}, "refractive index": {"bar": "missed, with an error in a change of 4.1% among films, against a bar of 3.5% and 19% for predicting no change", "least_change_taken_as_resolved": "7%"}, "dielectric constant κ": {"bar": "missed, with an error in a change of 37% (45% among films), against a bar of 15% and 90% for predicting no change", "least_change_taken_as_resolved": "57%"}, "Tauc gap": {"bar": "missed, with an error in a change of 23%, against a bar of 9% and 39% for predicting no change", "least_change_taken_as_resolved": "26%"}, "mean bond length": {"bar": "missed, with an error in a change of 2.7% among films, against a bar of 2% and 22% for predicting no change", "least_change_taken_as_resolved": "4%"}, "mean coordination number": {"bar": "missed, with an error in a change of 13% (15% among films), against a bar of 10% and 69% for predicting no change", "least_change_taken_as_resolved": "17%"}}}, "density_g_per_cm3": {"mean": 6.631, "standard_error": 0.047, "cells": 6}, "youngs_modulus_gpa": {"mean": 162.936, "standard_error": 7.634, "cells": 6}, "refractive_index": {"mean": 2.077, "standard_error": 0.011, "cells": 4}, "static_dielectric_constant": {"mean": 15.842, "standard_error": 1.115, "cells": 4}, "tauc_gap_ev": {"mean": 4.038, "standard_error": 0.088, "cells": 4}, "mean_coordination": {"mean": 5.112, "standard_error": 0.051, "cells": 6}, "mean_bond_length_angstrom": {"mean": 1.99, "standard_error": 0.003, "cells": 6}, "formation_energy_ev_per_atom": {"mean": -2.807, "standard_error": 0.006, "cells": 6}, "reuss_lower_bound_on_youngs_modulus_gpa": 135.753, "neighbours": {"Al": {"N": {"number": 1.425, "median_distance_angstrom": 1.883}, "O": {"number": 2.993, "median_distance_angstrom": 1.81}}, "Hf": {"N": {"number": 2.151, "median_distance_angstrom": 2.142}, "O": {"number": 3.84, "median_distance_angstrom": 2.132}}, "N": {"Al": {"number": 1.769, "median_distance_angstrom": 1.883}, "Hf": {"number": 2.111, "median_distance_angstrom": 2.142}}, "O": {"Al": {"number": 1.598, "median_distance_angstrom": 1.81}, "Hf": {"number": 1.622, "median_distance_angstrom": 2.132}}}, "spectrum": {"note": "Near and below the gap it includes the defect states that so fast a quench leaves.", "photon_energy_ev": [3.0, 3.5, 4.0, 4.5, 5.0, 5.5, 6.0, 6.5, 7.0], "epsilon_2": [0.0, 0.005, 0.055, 0.184, 0.801, 1.639, 2.344, 3.159, 3.734]}, "notes_on_the_results": {"remarks": ["HSE06's highest filled and lowest empty levels at Γ, which may be a defect's, lie 3.98, 3.40, 4.02, 4.15 eV apart in the cells. It puts the six levels on each side of the gap 0.90 eV further apart, on average, than r²SCAN does.", "Tauc's line is fitted to the cells' mean r²SCAN spectrum of independent electrons, raised by that much, where α is 30,000 to 200,000 cm⁻¹. α first reaches 10,000 cm⁻¹ at 4.30 eV and 100,000 cm⁻¹ at 5.15 eV.", "The cells' own indices are 2.098, 2.085, 2.078, 2.045, and those cells' mean density is 6.620 g/cm³."]}, "run_times": ["melt and quench on the learned potential PET-MAD-S 1.6 (with VASP's single points, to correct its pressure), 5 runs (97 to 102 atoms): 5,913 to 11,270 s each on 4 vCPUs (AMD EPYC, Intel Xeon).", "r²SCAN+rVV10 relaxation in VASP, 6 runs (97 to 102 atoms): 201 to 772 s each on 16 vCPUs (AMD EPYC, Intel Xeon).", "r²SCAN response to a field in VASP, 4 runs (100 to 102 atoms): 997 to 2,195 s each on 16 vCPUs (AMD EPYC).", "r²SCAN+rVV10 force constants in VASP, 4 runs (100 to 102 atoms): 431 to 805 s each on 16 vCPUs (AMD EPYC, Intel Xeon).", "r²SCAN+rVV10 elastic constants in VASP, 6 runs (97 to 102 atoms): 708 to 1,314 s each on 16 vCPUs (AMD EPYC, Intel Xeon).", "HSE06 levels in VASP, 4 runs (100 to 102 atoms): 158 to 225 s each on 16 vCPUs (AMD EPYC).", "r²SCAN optical spectrum in VASP, 4 runs (100 to 102 atoms): 356 to 676 s each on 16 vCPUs (AMD EPYC, Intel Xeon).", "melt and quench on the learned potential PET-MAD-S 1.6 (100 atoms): 3,540 s on 4 vCPUs (Intel Xeon)."]}